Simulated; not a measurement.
{"formula": "Fe2Co3Ni2", "space_group": "C2/m", "property": "orbital make-up of the electronic states", "method": {"name": "r²SCAN, with Löwdin's projections of the states", "program": "our DFT code", "known_error": "In our tests on 61 crystals, our DFT code and VASP agreed within 0.05 eV on a centre and 1 point on a share nine times in ten, but another choice of orbitals often changes a share by 10 to 60% of itself, and typically moves a centre by 0.1 eV, or by 0.3 for an early metal's d and 0.7 for a metal's p."}, "notes": ["Our DFT code projects the states on free atoms' orbitals, made orthogonal by Löwdin's method, and our own script averages over energy, so counts and shares are approximate.", "A shell's centre is the mean energy of the middle 80% of its filled states, over all its element's atoms, and its marks are the means around their 10% and 90% points. Its count includes its share of the bonds, so a formally empty shell has one too.", "Energies are from the Fermi level, and states are counted down to −12 eV. A shell may have gaps between its marks, so its centre is a mean and needn't be a level. Weight in a distant band can pull a mark far out, and the centre too.", "Densities of states are of both spins, and are converged to about 5%, except beside narrow peaks and in dips. Those at the Fermi level are averaged over about 0.1 eV, so beside a steep edge they take in its tail.", "The rest of the states lies in shells that aren't named, such as most elements' outer s, or in no orbital, as between the atoms. Most metals' empty p shells aren't projected on, so their neighbours' counts and shares take in part of that weight.", "The remaining notes are on the crystal's structure and ground state.", "r²SCAN puts the magnetic metals Cr, Fe and Co too low in energy beside many of their compounds, so one that has been made can seem unstable, most of all where that element is among its competing phases.", "r²SCAN can give a metal moments that are too large, or that the real one lacks, and can choose the wrong order."], "structure": {"cell": {"a": 7.796, "b": 3.611, "c": 5.559, "beta": 99.39}, "sites": [["Fe", "4i", 0.2922, 0, 0.8507], ["Co", "2a", 0, 0, 0], ["Co", "4i", 0.1355, 0, 0.4263], ["Ni", "4i", 0.4228, 0, 0.2945]], "relaxed_in": "r²SCAN", "starting_structure": "a calculated one from the Alexandria database"}, "values": {"filled_shells": {"Fe 3d": {"electrons_per_atom": 6.7, "centre_eV": -3.16, "lower_mark_eV": -5.2, "upper_mark_eV": -1.1}, "Co 3d": {"electrons_per_atom": 7.8, "centre_eV": -2.7, "lower_mark_eV": -4.8, "upper_mark_eV": -0.9}, "Ni 3d": {"electrons_per_atom": 8.8, "centre_eV": -2.38, "lower_mark_eV": -4.4, "upper_mark_eV": -0.9}}, "states_at_the_fermi_level_per_eV_per_atom": 0.71, "mean_states_per_eV_per_atom_in_ranges_from_the_fermi_level": {"−1.5 to 0 eV": 1.25, "−0.3 to 0 eV": 0.73, "0 to 0.3 eV": 0.81, "0 to 1.5 eV": 0.86}, "shares_at_the_fermi_level_percent": {"Co 3d": 36, "Ni 3d": 27, "Fe 3d": 23, "the rest": 14}, "states_at_the_fermi_level_per_eV_per_atom_of_its_element": {"Fe 3d": 0.56, "Co 3d": 0.6, "Ni 3d": 0.67}}, "ground_state": {"method": "r²SCAN", "program": "our DFT code", "energy_above_hull_meV_per_atom": 101, "magnetic_order": "ferromagnetic"}, "notes_on_the_results": {"notes": ["Within 1.5 eV of the Fermi level the density of states, per eV and atom and averaged over about 0.1 eV, is highest (2.66) at −1.45 eV. Within 1.5 eV of the Fermi level it is lowest (0.60) at +0.45 eV."]}, "run_times": {"this_property": ["Our DFT code, r²SCAN single point with density of states (7 atoms, 847 k-points, 4,800-point k-mesh for the density of states, spin-polarised): 75 s on 16 vCPUs (AMD EPYC)."]}}